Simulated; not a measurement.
{"formula": "EuV2O6(IO3)", "space_group": "Pbcm", "property": "magnetic ground state among collinear orders", "method": {"name": "r²SCAN", "program": "dft", "known_error": "On compounds whose moments are Eu's in our tests, it told rightly whether a magnet has a net moment or is an antiferromagnet in 40 of 65, gave a net moment to 25 of the 51 antiferromagnets, and gave moments to all 6 that have no magnetic order. Its competing phases and elements may have used any of our builds. Put on one zero, their energies agreed within 0.13 meV per atom in nine of ten, but about one magnetic run in fifty ended in another state."}, "notes": ["The moments are spins alone, and a site's is that within a sphere whose radius is about 0.4 of its atom's shortest bond.", "A label such as O6 counts that element's sites, in the structure's order.", "The values with spin–orbit coupling rest on a further run, with no atom moved and the spins started along c. All the others leave it out.", "r²SCAN puts Eu's filled 4f levels too high, which narrows the gap of a compound of divalent Eu or closes it, and its volume can be 5% too small. It also binds trivalent Eu too weakly, by about 0.6 eV for each Eu atom beyond its usual error, in our test against measurement.", "Beside the open 4f shell of trivalent Ce, Eu or Yb, the gap in r²SCAN usually opens at the 4f levels, and was 4 to 8 times too narrow in our tests on five oxides."], "caution": "Some of these results are doubtful; see the notes after them.", "structure": {"cell": {"a": 6.971, "b": 14.329, "c": 7.187}, "sites": [["Eu", "4d", 0.1499, 0.0463, 0.25], ["V", "4c", 0.4642, 0.25, 0], ["V", "4d", 0.1765, 0.7708, 0.25], ["I", "4d", 0.2962, 0.4446, 0.25], ["O", "4c", 0.7422, 0.25, 0], ["O", "4d", 0.0066, 0.6921, 0.25], ["O", "4d", 0.0779, 0.8754, 0.25], ["O", "4d", 0.4721, -0.0012, 0.25], ["O", "4d", 0.4672, 0.7795, 0.25], ["O", "8e", 0.1733, 0.5122, 0.0691], ["O", "8e", 0.3297, 0.1575, 0.0454]], "relaxed_in": "r²SCAN", "starting_structure": "a measured one from the Crystallography Open Database"}, "values": {"magnetic_order": "ferromagnetic", "kind_of_order_is_decided_in_this_method": false, "net_moment_μB_per_formula_unit": 6.0, "magnetisation_T": 0.39, "site_moments_μB": {"Eu": 5.97, "O6": -0.03}, "with_spin_orbit": {"sizes_of_spin_moments_μB": {"Eu": 5.94}, "net_spin_moment_μB_per_formula_unit": 5.98}, "without_it_on_the_same_k_points": {"sizes_of_spin_moments_μB": {"Eu": 5.97}, "net_spin_moment_μB_per_formula_unit": 6.0}, "list_of_orders_from_another_structure_or_filling": [{"order": "spins opposed in half of the Eu–Eu pairs at 4.41 Å, half at 6.81 Å and none at 7.47 Å", "energy_meV_per_magnetic_atom": -24}, {"order": "spins opposed in half of the Eu–Eu pairs at 4.41 Å, half at 6.81 Å and half at 7.47 Å", "energy_meV_per_magnetic_atom": -24}, {"order": "spins opposed in half of the Eu–Eu pairs at 4.41 Å, half at 6.81 Å and all at 7.47 Å", "energy_meV_per_magnetic_atom": -24}, {"order": "parallel spins", "energy_meV_per_magnetic_atom": 0}, {"order": "spins opposed in all of the Eu–Eu pairs at 4.41 Å, all at 6.81 Å and none at 7.47 Å", "energy_meV_per_magnetic_atom": 1.4}]}, "ground_state": {"method": "r²SCAN", "program": "dft", "energy_above_hull_meV_per_atom": 8}, "notes_on_the_results": {"notes": ["By their coarse meshes of k-points, the list's energies can be several meV off.", "Its Eu has a moment of about 6 μB, which marks it as trivalent, or nearly so. The real trivalent ion has no moment in its ground state, since its orbital moment, which is left out here, cancels its spin. r²SCAN also puts its one empty majority-spin 4f level at or just above the Fermi level, which closes any real gap or makes it far too narrow.", "The magnetic order is undecided, since the lowest states are too close to rank with confidence. One of them has opposed spins and no net moment, and the values are for another.", "This is the lowest state found from 15 collinear starts. The list's distances and energies, per Eu, are from rougher runs with fewer k-points, on the structure to which parallel spins first relaxed. With the two compared states relaxed and with the full k-points, the best other state (spins opposed in none of the pairs at 4.41 Å, all at 6.81 Å and all at 7.47 Å) lies 0.3 meV per Eu higher. The list leaves out further states, from +0.5 up.", "Parallel spins gain 34 meV per Eu by a distortion that changes the crystal's symmetry, to which an opposed order led, and the comparison allows for that. Much of that gain may come from another filling of the f orbitals, and not from the atoms' moves.", "A distortion to a lower symmetry shifts atoms by up to 0.03 Å, which is averaged out in the structure that is given. Before that averaging, Eu has 9 O at 2.35 to 2.67 Å.", "The list is from before parallel spins gained 34 meV per Eu, so its differences hold much of that gain, and aren't couplings of the spins.", "The ground state's band edges weren't searched for again with spin–orbit coupling, so its gap with that may be too wide."]}}